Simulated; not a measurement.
{"formula": "C16H9MnO6", "space_group": "P-1", "property": "band gap", "method": {"name": "HSE06, without phonons or spin–orbit coupling, but for the values that name the coupling", "program": "dft", "known_error": ""}, "notes": ["HSE06's band edges were sought on its k-mesh, at points where the ground state's bands lie at or near their edges, and where its own levels pointed to a narrower gap. So a place that symmetry doesn't fix is usually taken from those bands, and is only rough.", "Coordinates of k are in the reciprocal axes of the conventional cell."], "structure": {"cell": {"a": 6.282, "b": 6.741, "c": 17.87, "alpha": 88.43, "beta": 97.85, "gamma": 115.27}, "sites": [["Mn", "2i", 0.03, 0.3174, 0.1393], ["H", "2i", 0.0054, 0.8261, 0.3318], ["H", "2i", 0.0976, 0.3956, 0.4877], ["H", "2i", 0.1706, 0.1584, 0.8554], ["H", "2i", 0.1993, 0.1387, 0.5783], ["H", "2i", 0.326, 0.9427, 0.7682], ["H", "2i", 0.3039, 0.0639, 0.1546], ["H", "2i", 0.3201, 0.1638, 0.3995], ["H", "2i", 0.4455, 0.4128, 0.2467], ["H", "2i", 0.4905, 0.5253, 0.3581], ["C", "2i", 0.0218, 0.4587, 0.3008], ["C", "2i", 0.02, 0.251, 0.0432], ["C", "2i", 0.0619, 1.0116, 0.8211], ["C", "2i", 0.0561, 0.292, 0.2586], ["C", "2i", 0.1442, 0.8987, 0.7759], ["C", "2i", 0.1809, 0.8369, 0.3514], ["C", "2i", 0.1904, 0.1069, 0.1843], ["C", "2i", 0.2133, 0.6129, 0.8826], ["C", "2i", 0.2267, 0.6558, 0.3381], ["C", "2i", 0.233, 0.7596, 0.5499], ["C", "2i", 0.2448, 0.5874, 0.1279], ["C", "2i", 0.2639, 0.2927, 0.2329], ["C", "2i", 0.3558, 0.0247, 0.3883], ["C", "2i", 0.3719, 0.1452, 0.5997], ["C", "2i", 0.4181, 0.9645, 0.588], ["C", "2i", 0.4515, 0.6653, 0.3637], ["O", "2i", 0.017, 0.7489, 0.5396], ["O", "2i", 0.0171, 0.2135, 0.9805], ["O", "2i", 0.1816, 0.5643, 0.6959], ["O", "2i", 0.2817, 0.6121, 0.53], ["O", "2i", 0.3718, 0.568, 0.8952], ["O", "2i", 0.3905, 0.7616, 0.122]], "relaxed_in": "r²SCAN+rVV10", "starting_structure": "a measured one from the Crystallography Open Database"}, "values": {"band_gap_eV": 3.54, "gap_type": "indirect", "valence_top_at": "zone-boundary point k = (0, 0, 0.5)", "conduction_bottom_at": "near k = (−0.39, 0.44, 0.61)", "least_direct_gap_eV": 3.59, "least_direct_gap_at": "near k = (0.29, −0.33, 0.33)", "band_gap_with_spin_orbit_eV": 3.53}, "ground_state": {"method": "r²SCAN+rVV10", "program": "dft", "energy_above_hull_meV_per_atom": 278, "band_gap_eV": 2.52, "magnetic_order": "none"}, "notes_on_the_results": {"notes": ["The gap with spin–orbit coupling is HSE06's, less the 0.01 eV that the coupling takes from the gap in r²SCAN on this structure.", "The remaining notes are on the crystal's structure and ground state.", "Its volume ends 8% smaller than in the measured structure from which it began. The calculation leaves out thermal and zero-point expansion."]}, "run_times": {"this_property": ["HSE06 single point with band energies (64 atoms, 16 k-points, bands at 6 k-points): 38 s on 32 vCPUs (Intel Xeon).", "r²SCAN single point, 2 runs (64 atoms): 8 s (16 k-points) and 21 s (60 k-points) on 16 vCPUs (AMD EPYC).", "r²SCAN single point with band energies, 3 runs (64 atoms, 16 k-points): from 14 s (bands at 15 k-points) to 31 s (bands at 45 k-points) on 16 vCPUs, summing to 67 s.", "r²SCAN+SOC single point with band energies (64 atoms, 16 k-points, with a search for the band edges over many further k-points): 74 s on 16 vCPUs (Intel Xeon).", "Together these used 66 vCPU-minutes.", "Of these, the runs added for a study of the band edges with spin–orbit coupling (methods run: r²SCAN, r²SCAN+SOC) used 45 vCPU-minutes.", "A calculation may also rest on runs that weren't added for it."]}}